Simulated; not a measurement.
{"formula": "Hf3TiO8", "space_group": "I-42m", "property": "piezoelectric response", "method": {"name": "r²SCAN, from the Berry phases and stresses of strained cells, the Born charges and the vibrations at Γ, at 0 K", "program": "dft", "known_error": "In our tests of r²SCAN on three crystals like wurtzite, d₃₃ was 2 to 20% from the measured one, and a soft crystal's coefficients, or those whose electrons' and atoms' parts largely cancel, can be much further off."}, "notes": ["The coefficients are the independent ones of one domain, in Voigt's notation, with x along a and y in the plane of a and b. e is for a held strain, and d for a free crystal.", "The values leave out spin–orbit coupling.", "The remaining notes are on the crystal's structure and ground state.", "In a wide-gap oxide of Ti, V, Nb, Ta, Mo or W, the gap in r²SCAN is typically 0 to 15% below the measured edge of absorption, by our tests."], "values": {"largest_longitudinal_e_C_per_m2": null, "largest_longitudinal_d_pC_per_N": null, "largest_shear_d_pC_per_N": null, "size_of_hydrostatic_d_pC_per_N": null, "largest_longitudinal_g_mV_m_per_N": null, "largest_thickness_coupling_k2_percent": null, "largest_shear_thickness_coupling_k2_percent": null, "largest_clamped_film_e31f_C_per_m2": null, "largest_harvesting_figure_GPa": null, "e_C_per_m2": null, "d_pC_per_N": null}, "structure": {"cell": {"a": 5.012, "c": 10.408}, "sites": [["Hf", "2a", 0, 0, 0], ["Hf", "4d", 0, 0.5, 0.25], ["Ti", "2b", 0, 0, 0.5], ["O", "8i", 0.208, 0.208, 0.1572], ["O", "8i", 0.2238, 0.2238, 0.4084]], "relaxed_in": "r²SCAN", "starting_structure": "an ordered model of a disordered alloy, made by putting other elements into a structure from the Materials Project or the Crystallography Open Database and relaxing it with the learned potential PET-OMat"}, "ground_state": {"method": "r²SCAN", "program": "dft", "energy_above_hull_meV_per_atom": 35, "magnetic_order": "none"}, "notes_on_the_results": {"notes": ["No reliable coefficients were found. With the atoms free, the lowest eigenvalue of the elastic constants, which counts a shear's constant twice, is −13.9 GPa, and still −6.9 GPa with the vibrations and strains stiffened by their likely error, so in this method the structure is mechanically unstable. The lowest eigenvalue belongs to the strain ε₆, with x along a and y in the plane of a and b. What the strained cells gave in r²SCAN follows. Those numbers are for a cell that is held in this shape, and don't count as results. Elastic constants, with the atoms free and no field: C₁₁ = 413, C₁₂ = 196, C₁₃ = 102, C₃₃ = 330, C₄₄ = 7.1 and C₆₆ = −7.0 GPa. Piezoelectric stress coefficients, with x along a and y in the plane of a and b: e₁₄ = 3.02 and e₃₆ = 0.18 C/m²."]}, "run_times": {"this_property": ["r²SCAN DFPT Γ-point phonons, permittivity and Born charges with their ground state (12 atoms, 75 k-points, 75-point k-mesh for the density and further k-points of its own for the field's response): 20 s on 16 vCPUs (AMD EPYC).", "r²SCAN DFPT Γ-point phonons with their ground state (12 atoms, 288 k-points): 49 s on 16 vCPUs (AMD EPYC).", "r²SCAN single point with Berry-phase polarisation, 5 runs (12 atoms, 5×5×5 k-mesh): 17 to 39 s each on 4 vCPUs (AMD EPYC), summing to 2.4 min.", "Together these used 28 vCPU-minutes."]}}